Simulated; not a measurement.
{"formula": "Mg4Ag3Zn2", "space_group": "C2/m", "property": "plasma frequency and Fermi velocity", "method": {"name": "r²SCAN", "program": "The DFT code and BoltzTraP2 26.3.1", "known_error": "In our tests on 28 metals, its plasma frequencies missed the measured ones by 13% in the median and were mostly too high, most of all in the magnets Fe and FeSn, at 1.7 and 2.6 times the measured."}, "notes": ["BoltzTraP2 interpolated the bands from 7237 irreducible k-points. The sums over the Fermi surface are at 300 K, without spin–orbit coupling. The plasma frequency is Drude's, unscreened. All electrons are taken to have one mean free path λ, which isn't calculated. Correlations that make electrons heavier are left out."], "structure": {"cell": {"a": 8.064, "b": 4.616, "c": 8.517, "beta": 90.65}, "sites": [["Mg", "4i", 0.001, 0, 0.3277], ["Mg", "4i", 0.3337, 0, 0.1118], ["Ag", "2a", 0, 0, 0], ["Ag", "4i", 0.3335, 0, 0.4522], ["Zn", "4i", 0.3321, 0, 0.7725]], "relaxed_in": "r²SCAN", "starting_structure": "a calculated one from the Alexandria database"}, "values": {"plasma_frequency_eV": 7.48, "rms_fermi_velocity_1e5_m_per_s": 12.1, "resistivity_times_mean_free_path_1e-16_ohm_m2": 10.9, "lowest_plasma_frequency_eV": 7.2, "highest_plasma_frequency_eV": 7.64, "resistivity_times_mean_free_path_along_best_axis_1e-16_ohm_m2": 10.5, "resistivity_times_mean_free_path_along_worst_axis_1e-16_ohm_m2": 11.6}, "ground_state": {"method": "r²SCAN", "program": "dft", "energy_above_hull_meV_per_atom": 77, "magnetic_order": "none"}, "notes_on_the_results": {"notes": ["The plasma frequency is 7.64 eV at 7° from a, 7.58 along b and 7.20 at 7° from the normal to the ab plane, with a root mean square of 7.48. On their own k-mesh, these sums have 0.26 states per eV and atom at the Fermi level.", "The resistivity times λ is 10.5 × 10⁻¹⁶ Ω m² at 5° from a, 10.6 along b and 11.6 at 5° from the normal to the ab plane, with a harmonic mean of 10.9."]}, "run_times": {"this_property": ["r²SCAN single point with band energies, 17 runs (9 atoms, 300 k-points): from 11 s (bands at 1,033 k-points) to 32 s (bands at 1,034 k-points) on 16 vCPUs, summing to 6.2 min.", "BoltzTraP2, band interpolation and Boltzmann transport, 4 runs (9 atoms, 7 bands): from 12 s (141 irreducible k-points) to 47 s (2,647 irreducible k-points) on 4 vCPUs (AMD EPYC), summing to 91 s.", "BoltzTraP2, band interpolation and Boltzmann transport (9 atoms, 7 bands, 7,237 irreducible k-points): 2.3 min on 32 vCPUs (AMD EPYC).", "Together these used 3.0 vCPU-hours."]}}